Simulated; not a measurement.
{"formula": "Pr2Sn2O7", "space_group": "Fd-3m", "property": "lattice thermal conductivity", "of": {"temperature_K": 300}, "method": {"name": "the phonons' Boltzmann equation with three-phonon, four-phonon and isotope scattering, and wave-like tunnelling between branches, on forces from r²SCAN", "program": "Our DFT code, phono3py 4.13 and FourPhonon 1.3, with our own scripts for the force constants", "known_error": "In our test of r²SCAN near 300 K on 44 crystals that are bonded in three dimensions, it lay typically 13% above single crystals' measured values and 50% above polycrystals', and one in ten was off by a factor of 2."}, "notes": ["The crystal is taken as perfectly ordered, and any mixing of its elements on one kind of site, as in a solid solution, would usually lower the conductivity, and greatly if their masses differ widely.", "The conductivity is a mean over directions, for the perfect lattice as it is at 0 K, whether or not that survives to this temperature.", "The force constants were fitted to the forces in 32 randomly displaced supercells, with Born charges found by perturbation theory in our DFT code with r²SCAN.", "The strongest bonds set the cubic forces' share, which says little of a loosely held atom.", "The carriers' medians are weighted by the heat that each mode carries, and that of the free path needn't be the product of the other two. These medians follow whichever modes still carry the heat, so more scattering can raise them.", "Branches are counted from the lowest at each wavevector.", "The phonons' mesh has 343 wavevectors, and a listed mode's share of the heat is that of all its equivalent wavevectors together. The modes nearest Γ also stand for the longer waves that the mesh misses, so their shares, and those of the lowest frequencies, depend on the mesh.", "Tunnelling between branches is in the conductivity, and is left out of the shares of the heat and of the medians.", "The 4f levels of Pr, which scatter phonons and hold heat in a real crystal, are left out.", "Wavevectors q are in the reciprocal axes of the conventional cell.", "Our tests of these vibrations against measurement had no crystal with a partly filled 4f shell in the core.", "The values leave out spin–orbit coupling.", "The remaining notes are on the crystal's structure and ground state.", "Pr is calculated as trivalent, with its 4f electrons held in the core, so their moment and levels are left out. Its PAW file is pslibrary's, regenerated with an added f projector that was set by agreement with VASP.", "Pr's filled 4f level can really lie above the anions' bands, and narrow the gap greatly.", "The gap in r²SCAN is usually too narrow, unless a real 4f level lies inside it.", "The ground state's values with spin–orbit coupling are our DFT code's without it, plus the changes that VASP finds in r²SCAN, since our DFT code can't add it with our PAW files that hold 4f electrons in the core."], "values": {"conductivity_W_per_m_K": 6.1, "isotopically_pure_conductivity_W_per_m_K": 6.1, "conductivity_in_100_nm_grains_W_per_m_K": 3.3, "frequency_below_which_heat_is_carried_in_100_nm_grains_cm-1": {"50%": 73, "90%": 232}, "percent_of_heat_by_the_lowest_three_branches_in_100_nm_grains": 52, "lattice_thermal_diffusivity_mm2_per_s": 2.6, "isochoric_heat_capacity_MJ_per_m3_K": 2.37, "heat_carriers": {"median_free_path_nm": 100, "median_speed_km_per_s": 3.4, "median_lifetime_ps": 29, "percent_of_heat_capacity_that_carries_half_the_heat": 0.23}, "frequency_below_which_heat_is_carried_cm-1": {"50%": 52, "90%": 172}, "percent_of_heat_by_frequency_cm-1": {"0 to 50": 34, "50 to 75": 39, "75 to 100": 8, "100 to 125": 5, "125 to 150": 2, "150 to 175": 3, "175 to 200": 2, "200 to 225": 1, "225 to 250": 2, "over 250": 4}, "percent_of_heat_by_branch": {"1": 24, "2": 24, "3": 25, "4": 1, "5": 1, "6": 7, "7 to 66": 19}, "modes_that_carry_the_most_heat": [{"branch": 3, "at": "q = (1/7, 1/7, 1/7)", "equivalent_wavevectors": 8, "frequency_cm-1": 51, "speed_km_per_s": 6.5, "lifetime_ps": 29, "percent_of_heat": 12.2}, {"branch": 3, "at": "q = (2/7, 0, 0)", "equivalent_wavevectors": 6, "frequency_cm-1": 57, "speed_km_per_s": 6.2, "lifetime_ps": 43, "percent_of_heat": 11.7}, {"branch": 1, "at": "q = (1/7, 1/7, 1/7)", "equivalent_wavevectors": 8, "frequency_cm-1": 28, "speed_km_per_s": 3.4, "lifetime_ps": 94, "percent_of_heat": 10.9}, {"branch": 2, "at": "q = (1/7, 1/7, 1/7)", "equivalent_wavevectors": 8, "frequency_cm-1": 28, "speed_km_per_s": 3.4, "lifetime_ps": 94, "percent_of_heat": 10.9}, {"branch": 6, "at": "q = (3/7, 1/7, 1/7)", "equivalent_wavevectors": 24, "frequency_cm-1": 93, "speed_km_per_s": 5.5, "lifetime_ps": 7.2, "percent_of_heat": 4.7}, {"branch": 1, "at": "q = (2/7, 2/7, 0)", "equivalent_wavevectors": 12, "frequency_cm-1": 43, "speed_km_per_s": 3.0, "lifetime_ps": 43, "percent_of_heat": 4.5}, {"branch": 2, "at": "q = (3/7, 1/7, 1/7)", "equivalent_wavevectors": 24, "frequency_cm-1": 52, "speed_km_per_s": 3.1, "lifetime_ps": 17, "percent_of_heat": 3.6}, {"branch": 1, "at": "q = (3/7, 1/7, 1/7)", "equivalent_wavevectors": 24, "frequency_cm-1": 52, "speed_km_per_s": 3.0, "lifetime_ps": 14, "percent_of_heat": 2.7}], "heat_capacity_weighted_anharmonic_linewidth_percent_of_frequency": 2.5, "cubic_forces_at_classical_thermal_displacements_percent_of_harmonic": 14, "four_phonon_percent_of_heat_carrying_phonons_scattering": 7, "tunnelling_percent_of_conductivity": 7}, "structure": {"origin_choice": 2, "cell": {"a": 10.671}, "sites": [["Pr", "16c", 0, 0, 0], ["Sn", "16d", 0.5, 0.5, 0.5], ["O", "8a", 0.125, 0.125, 0.125], ["O", "48f", 0.4187, 0.125, 0.125]], "relaxed_in": "r²SCAN", "starting_structure": "a calculated one from the Materials Project"}, "ground_state": {"method": "r²SCAN", "program": "our DFT code", "energy_above_hull_meV_per_atom": 0, "magnetic_order_without_4f_moments": "none"}, "notes_on_the_results": {"notes": ["The conductivity would be 10% higher without four-phonon scattering, and unchanged in the relaxation-time approximation.", "Our own correction for the longest sound waves, which phono3py's mesh samples poorly, gives 21% of the conductivity.", "The grains' walls are taken to scatter every phonon. The conductivity in grains includes 0.41 W/(m K) of tunnelling, which was calculated again with the walls' scattering added to the modes' widths.", "Tunnelling isn't calculated again for the mean values without four-phonon scattering and with one isotope of each element, but is held at 0.41 W/(m K).", "By the fitted force constants, the lowest optical mode at Γ is 63 cm⁻¹, with 98% of its kinetic energy on Pr; and the lowest mode of the waves that double the cell, at L, is 67 cm⁻¹, moving the atoms mostly across the wavevector, with 100% of its kinetic energy on Pr. A mode can be low because its atoms are heavy, so these shares needn't show which atom is held most loosely.", "A separate calculation of its harmonic spectrum, by frozen waves, found no imaginary mode at its own wavevectors."]}, "run_times": {"this_property": ["Drawing of randomly displaced supercells: 2 s on 4 vCPUs (AMD EPYC).", "Our DFT code, r²SCAN single point, 24 runs: from 11 s (110 atoms, 2 k-points) to 36 s (110 atoms, 2×2×2 k-mesh) on 16 vCPUs (AMD EPYC), summing to 6.4 min.", "Our DFT code, r²SCAN single point, 12 runs: from 24 s (88 atoms, 2 k-points) to 32 s (66 atoms, 4 k-points) on 4 vCPUs (AMD EPYC), summing to 5.5 min.", "Our DFT code, r²SCAN DFPT permittivity and Born charges with their ground state (22 atoms, 3×3×3 k-mesh, 4×4×4 k-mesh for the field's response in a reduced basis): 1.9 min on 16 vCPUs (AMD EPYC).", "phono3py and FourPhonon, phonon Boltzmann transport with three-phonon scattering and randomly sampled four-phonon processes, after a fit of force constants to given forces (22 atoms, 343 three-phonon q-points): 81 s on 16 vCPUs (AMD EPYC).", "Together these used 2.9 vCPU-hours."]}}